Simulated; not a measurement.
{"what": "the Ga 2p, Zn 2p, Al 2p and O 1s XPS lines at a defect", "defect": "a vacancy of O", "place": "0.2 Å into the amorphous InGaZnO₄ from interface 1, amorphous InGaZnO₄ under amorphous Al₂O₃", "stack": "amorphous Al₂O₃ on amorphous InGaZnO₄", "series": ["XPS lines: the O vacancy in a stack of amorphous Al₂O₃ on amorphous InGaZnO₄, by its depth at interface 1, amorphous InGaZnO₄ under amorphous Al₂O₃"], "model": "The clean cell has 270 atoms and is 11.0 × 11.0 Å in the plane. It repeats 14 Å of amorphous InGaZnO₄ and 11 Å of amorphous Al₂O₃, with no vacuum. The periodic stack has 14 Å of amorphous InGaZnO₄ and 11 Å of amorphous Al₂O₃, with two abrupt interfaces and no hydrogen. Both glasses were melted and quenched together, with walls to keep their cations from mixing, on the learned potential NEP89, and then annealed on the learned potential PET-MAD, while a restraint kept the layers from polarising along the normal. This one was chosen from 8 that r²SCAN relaxed, by their energies, gaps, built-in fields and odd coordinations. r²SCAN aged it by keeping whichever of 630 local disturbances lowered it, and relaxed its atoms and its period at a fixed area. The disorder of so small a cell leaves a built-in field of about 0.4 V/nm in the amorphous InGaZnO₄, in r²SCAN. It is one model of many possible local structures.", "method": "XPS binding energies by ΔSCF in VASP 6.6.1, with plane waves to 420 eV and PAW potentials, in the screened hybrid HSE06, the meta-GGA r²SCAN and the GGA PBEsol, each self-consistent. A binding energy is the total energy with one core electron taken from one atom, less the ground state's, with the atoms held. The valence electrons relax about the hole. The hole is spherical and has no spin, and the other core electrons are frozen, so there are no multiplets, spin–orbit splittings, satellites or widths. The structures were relaxed beforehand in our DFT code's HSE06. The runs have the one k-point (¼, ¼, ¼). The electron leaves the cell, and the hole's periodic images are removed by this study's own solution of Komsa and Pasquarello's model, with the layers' calculated optical permittivities. That leaves a lone hole at its nearest interface, with the thick layer on each side going on for ever, and with any layer of under 8.5 Å between them as it is. No layer has free carriers. The defect has the lowest form that a search found near its site, from starts that were built by rule or proposed by learned potentials. It's named as it was built, and its bonds show what it became. Only a few of the added and near atoms have a hole. Most near ones were picked for a bond to an added atom or for the largest change of their potential in our DFT code, so they aren't typical. Each charge has the spin that a search for lower electronic states found in our DFT code, and keeps it with the hole. Of the charges that stayed at the defect, those given are up to three that HSE06 has lowest as the Fermi level crosses the upper half of the gap of amorphous InGaZnO₄, with the one at its top, and the neutral one of a bare O vacancy. None under −4 was tried, and those over +4 only for some impurities and added protons. The defect's own images are removed by that model too, with static permittivities, and its cell is lined up with the clean stack at the far atoms. The PAW files are Al_GW, Ga_d, In_d, O and Zn. VASP's warning from BRMIX comes once, as a charged cell's run starts from neutral atoms' densities, and is harmless there. Where mixing didn't settle, a run went on by direct minimisation, and any error from FEXCP is that first try's.", "known_errors": "Against measurements, this study's HSE06 values (r²SCAN's at metals) were off on average by 0.32 eV (28.4%) in 55 shifts of atoms at interfaces or defects (with the right sign in 50 of the 51 of 0.3 eV or more), 0.33 eV (12.1%) in 16 shifts between layers (with the right sign in 16 of the 16 of 0.3 eV or more) and 0.42 eV (42% of a typical shift of 1 eV) in 38 lines counted from another element's or from a metal's Fermi level. Our marks are 25% with nine right signs in ten for each of the first two groups, and 0.5 eV for the third. By those, the first misses. Without GeO₂'s values, whose miss led us to change Ge's PAW file, the first group was 0.29 eV (26.6%) off, and the first misses. 49 more measured values have no calculated one. A measured peak's assignment to a bonding is itself often inferred, and some were measured on another shell, as Ga's and Ge's 3d. Of the shifts in the first two groups, Ga's 6 were 0.39 eV (55%) off, too small; O's 12 were 0.50 eV (32.1%) off. As a test of the frozen core, HSE06's shifts between gas molecules were set against all-electron ΔSCF in PySCF: Ga 2p was, on average over 2 shifts, 0.08 eV (5%) too large; Zn 2p was, on average over 2 shifts, 0.07 eV (5%) too small; Al 2p was, on average over 2 shifts, 0.15 eV (12%) off; O 1s was, on average over 15 shifts, 0.02 eV (1%) off. In r²SCAN, a cell of twice the area moved six shifts in three clean stacks by up to 0.04 eV (4% of a shift of 1 eV), and a 4 × 4 mesh of k-points by up to 0.01. A shift between two layers includes this model's interface dipole. Its error can only be judged from the band offsets, which have the functional's own error too. In our DFT code's HSE06 its barrier for holes from amorphous InGaZnO₄ into amorphous Al₂O₃, as a mean over its interfaces, is 1.21 eV (127%) under one laboratory's measurement, and has the opposite sign, so which side's band edge is the higher is probably wrong here. Over this study's defects the size checks average 0.02, 0.03 and 0.07 eV at charges 0, ±1 and ±2 (about 9, 3 and 6% of the initial-state changes), though far-reaching forms have none. At ±3 and ±4, where few have one, the correction for the defect's images averages 0.4 eV (25%). No higher charge has one, so those are the least sure. ", "notes": ["With the defect in charge +2, 5 bonds beyond the defect's own atoms have formed or broken, so the changes include a rearrangement of the stack. "], "conventions": "A shift is positive where the binding energy is higher, and counts from a layer's mean line in the clean stack: Ga 2p, Zn 2p and O 1s from that of the amorphous InGaZnO₄ and Al 2p and O 1s from that of the amorphous Al₂O₃. A mean line is that of the layer's regular inner atoms, with their mean initial state and the mean screening of up to three of them. A shift's initial-state part is that of the core's Kohn–Sham level in the ground state, and its final-state part is the rest, which comes from how the hole is screened. Where both layers have an element, each atom's shift counts from the layer in which it lies. No shift between the two layers is given, since this model's interface dipole is probably far from a real stack's. Each binding energy is calculated as a difference from the same line in a gas, and put on an absolute scale by the measured Zn 2p₃/₂ at 1029.1 eV in Zn (as given in J. Chem. Phys., 68, 696, 1978), Al 2p at 79.33 eV in Al(C₅H₇O₂)₃ (as given in Schaaf, Lawrence Berkeley Laboratory preprint LBL-4176, 1975, on an old scale that is probably about 0.2 eV low) and O 1s at 539.9 eV in H₂O (as given in Huang, J. Chem. Theory Comput., 20, 7990, 2024). A shift uses no measured value. The valence edge of amorphous InGaZnO₄ is its bulk's, at the layer's middle in the clean stack, in each functional's own bands, and a crystal's includes spin–orbit coupling. Its distance from this cell's last filled level is our DFT code's, with r²SCAN's for PBEsol. A measurement from the Fermi level is higher by that level's height over the edge. An IAO charge is an atom's charge in our DFT code's intrinsic atomic orbitals, in HSE06, without the hole. Atoms keep their numbers in the clean stack. A depth counts from the plane that divides two layers, which an interface's own atoms can lie on either side of. Interface 1 is amorphous InGaZnO₄ under amorphous Al₂O₃. Interface 2 is amorphous InGaZnO₄ over amorphous Al₂O₃. Added atoms follow the last. A change is an atom's binding energy with the defect, less its own in the clean stack. Places in Å count from the defect's centre, with z across the layers. In the model of the images the defect is three Gaussian charges of either sign, at that centre and 4 Å above and below it, which add up to its own and are fitted to the far atoms' levels. A size check is what a cell of twice the area, relaxed again, would add to a line's initial-state part, going by the potential at that atom in our DFT code's HSE06. The values don't include it.", "mean_lines_of_the_clean_stack": [{"line": "Ga 2p", "layer": "amorphous InGaZnO₄", "inner_atoms": 11, "of_which_a_hole_counts_in_the_mean": 3, "shift_eV": "the zero", "Ga 2p binding energy from the valence edge of amorphous InGaZnO₄, less that of gaseous GaCl₃ from the vacuum, eV": {"HSE06": -11.14, "r²SCAN": -10.37, "PBEsol": -10.1}, "standard_deviation_of_their_initial_state_shifts_in_PBEsol_eV": 0.19, "slope_of_the_layer's_initial_state_shifts_along_z_in_PBEsol_eV_per_nm": -0.08, "part of the line that is screening by the other layers, in the continuum model, eV": 0.04}, {"line": "Zn 2p", "layer": "amorphous InGaZnO₄", "inner_atoms": 12, "of_which_a_hole_counts_in_the_mean": 3, "shift_eV": "the zero", "Zn 2p₃/₂ binding energy from the valence edge of amorphous InGaZnO₄, eV": {"HSE06": 1019.09, "r²SCAN": 1019.77, "PBEsol": 1019.91}, "standard_deviation_of_their_initial_state_shifts_in_PBEsol_eV": 0.21, "slope_of_the_layer's_initial_state_shifts_along_z_in_PBEsol_eV_per_nm": -0.08, "part of the line that is screening by the other layers, in the continuum model, eV": 0.03}, {"line": "O 1s", "layer": "amorphous InGaZnO₄", "inner_atoms": 45, "of_which_a_hole_counts_in_the_mean": 3, "shift_eV": "the zero", "O 1s binding energy from the valence edge of amorphous InGaZnO₄, eV": {"HSE06": 527.74, "r²SCAN": 528.57, "PBEsol": 528.93}, "standard_deviation_of_their_initial_state_shifts_in_PBEsol_eV": 0.34, "slope_of_the_layer's_initial_state_shifts_along_z_in_PBEsol_eV_per_nm": -0.08, "part of the line that is screening by the other layers, in the continuum model, eV": 0.02}, {"line": "Al 2p", "layer": "amorphous Al₂O₃", "inner_atoms": 25, "of_which_a_hole_counts_in_the_mean": 3, "shift_eV": "the zero", "Al 2p binding energy on a scale that puts the mean O 1s line of the amorphous Al₂O₃ at 531 eV, eV": {"HSE06": 74.56, "r²SCAN": 74.51, "PBEsol": 74.42}, "standard_deviation_of_their_initial_state_shifts_in_PBEsol_eV": 0.38, "slope_of_the_layer's_initial_state_shifts_along_z_in_PBEsol_eV_per_nm": 0.22, "part of the line that is screening by the other layers, in the continuum model, eV": -0.04}, {"line": "O 1s", "layer": "amorphous Al₂O₃", "inner_atoms": 40, "of_which_a_hole_counts_in_the_mean": 3, "shift_eV": "the zero", "standard_deviation_of_their_initial_state_shifts_in_PBEsol_eV": 0.42, "slope_of_the_layer's_initial_state_shifts_along_z_in_PBEsol_eV_per_nm": 0.22, "part of the line that is screening by the other layers, in the continuum model, eV": -0.05}], "the_same_atoms_in_the_clean_stack": [{"atom": "Ga11", "place": "0.5 Å into the amorphous InGaZnO₄ from interface 1", "bonds_angstrom": {"O193": 1.806, "O216": 1.833, "O106": 1.858, "O101": 1.887}, "iao_charge": 1.11, "Ga 2p shift, eV": {"HSE06": -0.2, "r²SCAN": -0.16, "PBEsol": -0.1}, "parts_of_PBEsol's_shift_eV": {"initial_state": -0.24, "final_state": 0.14}}, {"atom": "Zn47", "place": "0.8 Å into the amorphous InGaZnO₄ from interface 1", "bonds_angstrom": {"O246": 1.883, "O216": 1.945, "O266": 2.06, "O226": 2.086}, "iao_charge": 1.54, "Zn 2p shift, eV": {"HSE06": -0.39, "r²SCAN": -0.34, "PBEsol": -0.26}, "parts_of_PBEsol's_shift_eV": {"initial_state": -0.41, "final_state": 0.15}}, {"atom": "Al179", "place": "0.1 Å into the amorphous InGaZnO₄ from interface 1", "bonds_angstrom": {"O112": 1.763, "O62": 1.83, "O134": 1.879, "O106": 1.894, "O216": 1.895}, "iao_charge": 1.26, "Al 2p shift, eV": {"HSE06": -0.54, "r²SCAN": -0.55, "PBEsol": -0.54}, "parts_of_PBEsol's_shift_eV": {"initial_state": -0.35, "final_state": -0.19}}, {"atom": "O264", "place": "0.1 Å into the amorphous InGaZnO₄ from interface 1", "bonds_angstrom": {"Al178": 1.765, "Ga14": 1.83, "Zn44": 2.085}, "bond_angles_degrees": [94, 125, 132], "iao_charge": -0.95, "O 1s shift, eV": {"HSE06": 0.44, "r²SCAN": 0.46, "PBEsol": 0.42}, "parts_of_PBEsol's_shift_eV": {"initial_state": -0.3, "final_state": 0.72}}, {"atom": "O106", "place": "0.4 Å into the amorphous InGaZnO₄ from interface 1", "bonds_angstrom": {"Ga11": 1.858, "Al179": 1.894, "In25": 2.138}, "bond_angles_degrees": [94, 117, 133], "iao_charge": -0.83, "O 1s shift, eV": {"HSE06": -0.02, "r²SCAN": 0.0, "PBEsol": 0.01}, "parts_of_PBEsol's_shift_eV": {"initial_state": -0.49, "final_state": 0.5}}], "with_the_defect": [{"net_spin_moment_mu_B": 0, "place": "0.2 Å into the amorphous InGaZnO₄ from interface 1", "new_bonds_angstrom": {"Ga11–O264": 1.94, "Zn44–O104": 2.13, "Zn47–O268": 2.16, "O98–Al182": 2.07, "Al182–O196": 1.89}, "broken_bonds_angstrom": {"Zn44–O264": 2.95, "O62–Al182": 3.5}, "atoms_with_a_hole": [{"atom": "Ga11", "which": "2.7 Å from the defect's centre", "place": "0.5 Å into the amorphous InGaZnO₄ from interface 1", "bonds_angstrom": {"O193": 1.775, "O106": 1.8, "O101": 1.893, "O264": 1.94}, "iao_charge": 1.14, "Ga 2p shift, eV": {"HSE06": 0.86, "r²SCAN": 0.85, "PBEsol": 0.85}, "parts_of_PBEsol's_shift_eV": {"initial_state": 0.7, "final_state": 0.15}, "change_eV": {"HSE06": 1.06, "r²SCAN": 1.01, "PBEsol": 0.95}, "parts_of_PBEsol's_change_eV": {"initial_state": 0.94, "final_state": 0.01}, "size_check_eV": 0.03}, {"atom": "Zn47", "which": "2.3 Å from the defect's centre", "place": "0.8 Å into the amorphous InGaZnO₄ from interface 1", "bonds_angstrom": {"O246": 1.866, "O226": 1.988, "O266": 2.03, "O268": 2.16}, "iao_charge": 1.54, "Zn 2p shift, eV": {"HSE06": 0.63, "r²SCAN": 0.64, "PBEsol": 0.64}, "parts_of_PBEsol's_shift_eV": {"initial_state": 0.56, "final_state": 0.08}, "change_eV": {"HSE06": 1.01, "r²SCAN": 0.98, "PBEsol": 0.9}, "parts_of_PBEsol's_change_eV": {"initial_state": 0.97, "final_state": -0.07}, "size_check_eV": -0.11}, {"atom": "Al179", "which": "2.1 Å from the defect's centre", "place": "0.2 Å into the amorphous InGaZnO₄ from interface 1", "bonds_angstrom": {"O62": 1.699, "O112": 1.744, "O106": 1.791, "O134": 1.793}, "iao_charge": 1.28, "Al 2p shift, eV": {"HSE06": -0.38, "r²SCAN": -0.42, "PBEsol": -0.41}, "parts_of_PBEsol's_shift_eV": {"initial_state": -0.29, "final_state": -0.12}, "change_eV": {"HSE06": 0.16, "r²SCAN": 0.13, "PBEsol": 0.14}, "parts_of_PBEsol's_change_eV": {"initial_state": 0.06, "final_state": 0.08}, "size_check_eV": -0.02}, {"atom": "O264", "which": "4.5 Å from the defect's centre", "place": "0.1 Å into the amorphous Al₂O₃ from interface 1", "bonds_angstrom": {"Al178": 1.814, "Ga14": 1.879, "Ga11": 1.94}, "bond_angles_degrees": [86, 126, 148], "iao_charge": -0.84, "O 1s shift, eV": {"HSE06": 0.88, "r²SCAN": 0.8, "PBEsol": 0.73}, "parts_of_PBEsol's_shift_eV": {"initial_state": 1.32, "final_state": -0.59}, "change_eV": {"HSE06": 0.91, "r²SCAN": 0.88, "PBEsol": 0.83}, "parts_of_PBEsol's_change_eV": {"initial_state": 0.78, "final_state": 0.05}, "size_check_eV": 0.0}, {"atom": "O106", "which": "2.4 Å from the defect's centre", "place": "0.4 Å into the amorphous InGaZnO₄ from interface 1", "bonds_angstrom": {"Al179": 1.791, "Ga11": 1.8, "In25": 2.228}, "bond_angles_degrees": [107, 117, 132], "iao_charge": -0.84, "O 1s shift, eV": {"HSE06": 0.98, "r²SCAN": 0.99, "PBEsol": 0.92}, "parts_of_PBEsol's_shift_eV": {"initial_state": 0.23, "final_state": 0.69}, "change_eV": {"HSE06": 1.01, "r²SCAN": 0.98, "PBEsol": 0.91}, "parts_of_PBEsol's_change_eV": {"initial_state": 0.73, "final_state": 0.18}, "size_check_eV": 0.04}], "near_atoms_angstrom": {"O62": [1.04, 1.23, 0.58], "Al179": [2.08, 0.05, -0.07], "Zn47": [-1.78, 1.4, -0.59], "O106": [1.75, -1.71, -0.18], "Al192": [-0.01, 1.84, 1.77], "Ga11": [0.21, -2.63, -0.32], "O101": [-0.48, -2.37, 1.43], "O215": [-0.13, 0.27, 2.8], "O226": [-1.72, 1.84, 1.35], "O266": [-0.47, 2.05, -2.0], "O112": [2.29, 0.54, -1.73], "Al164": [-1.26, -1.09, 2.45], "O240": [-2.76, -0.44, 1.84], "O193": [-0.68, -2.75, -1.85], "Zn59": [1.62, 2.34, -1.92], "O246": [-3.09, 0.43, -1.49], "O134": [3.64, -0.22, 0.77], "O264": [0.51, -4.47, 0.23]}, "PBEsol's initial-state changes of the near atoms' lines, with no hole, eV": {"O62 1s": -0.44, "Al179 2p": 0.06, "Zn47 2p": 0.97, "O106 1s": 0.73, "Al192 2p": 0.11, "Ga11 2p": 0.94, "O101 1s": 0.55, "O215 1s": 0.55, "O226 1s": 0.76, "O266 1s": 0.59, "O112 1s": 0.5, "Al164 2p": 0.44, "O240 1s": 0.49, "O193 1s": 0.72, "Zn59 2p": 0.38, "O246 1s": 0.54, "O134 1s": 0.78}}, {"net_spin_moment_mu_B": 0, "Fermi levels at which our DFT code's HSE06 has it lowest of the charges that stayed at the defect, in eV over the valence edge of amorphous InGaZnO₄ where that layer comes nearest, in a gap of 2.62 eV": "none", "place": "0.2 Å into the amorphous InGaZnO₄ from interface 1", "new_bonds_angstrom": {"Ga11–Zn47": 2.45, "O82–Al176": 2.12}, "broken_bonds_angstrom": {"O82–Al149": 2.62}, "atoms_with_a_hole": [{"atom": "Ga11", "which": "1.5 Å from the defect's centre", "place": "0.5 Å into the amorphous InGaZnO₄ from interface 1", "bonds_angstrom": {"O193": 1.867, "O106": 1.935, "O101": 1.963, "Zn47": 2.454}, "iao_charge": 0.43, "Ga 2p shift, eV": {"HSE06": -0.96, "r²SCAN": -0.87, "PBEsol": -0.71}, "parts_of_PBEsol's_shift_eV": {"initial_state": -0.27, "final_state": -0.44}, "change_eV": {"HSE06": -0.76, "r²SCAN": -0.71, "PBEsol": -0.61}, "parts_of_PBEsol's_change_eV": {"initial_state": -0.02, "final_state": -0.59}, "size_check_eV": 0.0}, {"atom": "Zn47", "which": "1.6 Å from the defect's centre", "place": "0.7 Å into the amorphous InGaZnO₄ from interface 1", "bonds_angstrom": {"O246": 1.92, "O266": 2.119, "O226": 2.224, "Ga11": 2.454}, "iao_charge": 1.37, "Zn 2p shift, eV": {"HSE06": -0.44, "r²SCAN": -0.34, "PBEsol": -0.24}, "parts_of_PBEsol's_shift_eV": {"initial_state": 0.18, "final_state": -0.42}, "change_eV": {"HSE06": -0.06, "r²SCAN": 0.0, "PBEsol": 0.02}, "parts_of_PBEsol's_change_eV": {"initial_state": 0.59, "final_state": -0.57}, "size_check_eV": 0.01}, {"atom": "Al179", "which": "2.2 Å from the defect's centre", "place": "0.1 Å into the amorphous InGaZnO₄ from interface 1", "bonds_angstrom": {"O112": 1.741, "O134": 1.767, "O106": 1.77, "O62": 1.787}, "iao_charge": 1.24, "Al 2p shift, eV": {"HSE06": -0.44, "r²SCAN": -0.47, "PBEsol": -0.45}, "parts_of_PBEsol's_shift_eV": {"initial_state": -0.24, "final_state": -0.21}, "change_eV": {"HSE06": 0.09, "r²SCAN": 0.08, "PBEsol": 0.09}, "parts_of_PBEsol's_change_eV": {"initial_state": 0.11, "final_state": -0.02}, "size_check_eV": 0.01}, {"atom": "O264", "which": "4.7 Å from the defect's centre", "place": "0.1 Å into the amorphous InGaZnO₄ from interface 1", "bonds_angstrom": {"Al178": 1.761, "Ga14": 1.814, "Zn44": 2.045}, "bond_angles_degrees": [97, 127, 128], "iao_charge": -0.95, "O 1s shift, eV": {"HSE06": 0.37, "r²SCAN": 0.41, "PBEsol": 0.38}, "parts_of_PBEsol's_shift_eV": {"initial_state": -0.39, "final_state": 0.77}, "change_eV": {"HSE06": -0.07, "r²SCAN": -0.06, "PBEsol": -0.05}, "parts_of_PBEsol's_change_eV": {"initial_state": -0.09, "final_state": 0.04}, "size_check_eV": -0.08}, {"atom": "O106", "which": "2.3 Å from the defect's centre", "place": "0.2 Å into the amorphous InGaZnO₄ from interface 1", "bonds_angstrom": {"Al179": 1.77, "Ga11": 1.935, "In25": 2.192}, "bond_angles_degrees": [103, 113, 141], "iao_charge": -0.84, "O 1s shift, eV": {"HSE06": -0.17, "r²SCAN": -0.12, "PBEsol": -0.11}, "parts_of_PBEsol's_shift_eV": {"initial_state": -0.51, "final_state": 0.4}, "change_eV": {"HSE06": -0.15, "r²SCAN": -0.12, "PBEsol": -0.13}, "parts_of_PBEsol's_change_eV": {"initial_state": -0.02, "final_state": -0.11}, "size_check_eV": 0.01}], "near_atoms_angstrom": {"Ga11": [-0.16, -1.46, -0.34], "Zn47": [-1.37, 0.67, -0.56], "Al179": [2.15, 0.27, 0.06], "O106": [1.74, -1.46, -0.01], "O62": [1.54, 1.67, 0.98], "Al192": [-0.07, 1.9, 1.83], "O215": [-0.11, 0.25, 2.69], "O101": [-0.6, -2.36, 1.35], "O266": [-0.43, 2.01, -1.89], "O226": [-1.74, 1.84, 1.3], "O112": [2.25, 0.67, -1.63], "Al164": [-1.29, -1.11, 2.42], "O193": [-0.52, -2.63, -1.75], "O240": [-2.81, -0.43, 1.88], "O246": [-2.99, 0.45, -1.57], "Zn59": [1.63, 2.44, -2.07], "O134": [3.74, 0.12, 0.81], "O264": [0.37, -4.69, 0.05]}, "PBEsol's initial-state changes of the near atoms' lines, with no hole, eV": {"Ga11 2p": -0.02, "Zn47 2p": 0.59, "Al179 2p": 0.11, "O106 1s": -0.02, "O62 1s": 0.51, "Al192 2p": 0.01, "O215 1s": 0.17, "O101 1s": -0.35, "O266 1s": 0.1, "O226 1s": 0.0, "O112 1s": 0.39, "Al164 2p": -0.13, "O193 1s": -0.47, "O240 1s": -0.05, "O246 1s": -0.1, "Zn59 2p": 0.1, "O134 1s": 0.3}}], "agreement_of_the_functionals_on_the_changes": {"margin": 0.1, "all methods": {"on_each_atom's_sign": {"agree": 7, "disagree": 0, "too_close_to_tell": 3}, "on_each_pair's_order": {"agree": 35, "disagree": 0, "too_close_to_tell": 10}}, "r²SCAN against HSE06": {"on_each_atom's_sign": {"agree": 7, "disagree": 0, "too_close_to_tell": 3}, "on_each_pair's_order": {"agree": 35, "disagree": 0, "too_close_to_tell": 10}, "mean_difference": -0.003, "mean_absolute_difference_as_percent_of_the_mean_size": 6.3, "mean_absolute_difference_in_changes_between_atoms_as_percent_of_their_mean_size": 6.1}, "PBEsol against HSE06": {"on_each_atom's_sign": {"agree": 7, "disagree": 0, "too_close_to_tell": 3}, "on_each_pair's_order": {"agree": 35, "disagree": 0, "too_close_to_tell": 10}, "mean_difference": -0.015, "mean_absolute_difference_as_percent_of_the_mean_size": 13.1, "mean_absolute_difference_in_changes_between_atoms_as_percent_of_their_mean_size": 14.0}}, "median minutes for one hole on 32 CPUs, with each functional starting from the last one's orbitals": {"PBEsol": 6.9, "r²SCAN": 5.6, "HSE06": 58.1}, "run_times": ["single points of the ground state in VASP, in PBEsol, then r²SCAN, then HSE06, 3 runs (269 to 270 atoms): 4,565 to 6,063 s each on 32 vCPUs (AMD EPYC, Intel Xeon).", "single points with a core hole in VASP, in PBEsol, then r²SCAN, then HSE06, 30 runs (269 to 270 atoms): 3,110 to 8,145 s each on 32 vCPUs (AMD EPYC, Intel Xeon)."]}